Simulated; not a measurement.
{"formula": "Ba4Ge3S9Cl2", "space_group": "P6_3", "property": "surface energy and band edges", "of": {"face": "(0 0 0 1)", "terminations": ["3 S, with 3 Ba at 0.12 Å beneath it as cut", "Ba, with 3 S at 0.73 Å beneath it as cut"]}, "method": {"name": "r²SCAN+rVV10 on a slab", "program": "dft"}, "notes": ["The slab's two sides differ, so its energy and stress are their means, and any pair of numbers is in the order of the terminations.", "The slab is bare and stoichiometric. A learned potential (PET-OMat) chose its cut.", "The remaining notes are on the crystal's structure and ground state.", "The gap in r²SCAN+rVV10 is typically 20 to 30% too narrow, by our tests."], "caution": "Some of these results are doubtful; see the notes after them.", "structure": {"cell": {"a": 9.787, "c": 12.058}, "sites": [["Ba", "2b", "1/3", "2/3", 0], ["Ba", "6c", 0.076, 0.3294, 0.6836], ["Ge", "6c", 0.1154, 0.4459, 0.3524], ["S", "6c", 0.0707, 0.7535, 0.9393], ["S", "6c", 0.0863, 0.4241, 0.1738], ["S", "6c", 0.1147, 0.6635, 0.4164], ["Cl", "2a", 0, 0, 0.2196], ["Cl", "2b", "1/3", "2/3", 0.7411]], "relaxed_in": "r²SCAN+rVV10", "starting_structure": "a measured one from the Crystallography Open Database", "slab": {"atoms": 72, "thickness_A": 24.1, "surface_cell": {"a": 9.79, "b": 9.79, "gamma": 120.0}}}, "values": {"mean_surface_energy_J_per_m2": null, "ionisation_energy_eV": null, "electron_affinity_eV": null}, "ground_state": {"method": "r²SCAN+rVV10", "program": "dft", "energy_above_hull_meV_per_atom": 0, "magnetic_order": "none"}, "notes_on_the_results": {"notes": ["Those differ slightly, which adds to the error of any difference between the runs, and can by itself fail a check.", "As cut, the slab has an electric field inside, from a polar cut or from charge that passes between its sides, and it wasn't relaxed. Another termination of this face needn't have one. Such a field tilts a slab's levels, and makes its energy depend on its thickness. So its figures are unreliable, and none is given as a value.", "The cut breaks 7.2 Ba–S (3.18 to 3.20 Å) bonds per nm², besides 3.6 Ba–S (3.91 Å) contacts, for the two new faces together."], "on_the_method": {"known_error": "None applies, since it gives no value."}}, "run_times": {"this_property": ["The learned potential PET-OMat, first guess at the structure, which DFT may not use (36 atoms): 10 s on 4 vCPUs (Intel Xeon).", "The learned potential PET-OMat, screening and relaxations of candidate slabs, 6 runs: from 2.0 min (at most 128 atoms, 1 face) to 7.1 min (at most 128 atoms, 9 faces) on 16 vCPUs (AMD EPYC), summing to 23 min.", "r²SCAN+rVV10 relaxation in a fixed cell, 2 runs (4 k-points, cell with vacuum): 69 s (72 atoms, 6 steps) and 98 s (108 atoms, 7 steps) on 16 vCPUs (AMD EPYC).", "r²SCAN+rVV10 single point, 17 runs: from 15 s (36 atoms, 18 k-points) to 7.7 min (108 atoms, 24 k-points, cell with vacuum) on 16 vCPUs (AMD EPYC), summing to 38 min.", "r²SCAN+rVV10 single point (36 atoms, 15 k-points): 37 s on 4 vCPUs (AMD EPYC).", "r²SCAN+rVV10 single point, 3 runs (180 atoms, 18 k-points, cell with vacuum): 9.6 to 26 min each on 32 vCPUs, summing to 52 min.", "r²SCAN+rVV10 single point with band energies, 2 runs: 10 s (36 atoms, 18 k-points, bands at 1 k-point) and 3.8 min (108 atoms, 6 k-points, bands at 12 k-points, cell with vacuum) on 16 vCPUs (AMD EPYC).", "r²SCAN+rVV10 single point with band energies (36 atoms, 2×2×2 k-mesh, bands at 1 k-point): 16 s on 4 vCPUs (AMD EPYC).", "HSE06 single point with band energies (36 atoms, 2×2×2 k-mesh, bands at 1 k-point): 32 s on 32 vCPUs (AMD EPYC).", "HSE06 single point (72 atoms, 2 k-points, cell with vacuum): 1.8 min on 16 vCPUs (AMD EPYC).", "r²SCAN+rVV10 single point, 2 runs (72 atoms, cell with vacuum): 3.1 min (9 k-points) and 6.8 min (36 k-points) on 16 vCPUs (AMD EPYC).", "Together these used 49 vCPU-hours.", "These runs were for 7 cuts of its faces together."]}}